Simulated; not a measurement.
{"formula": "TaSe4", "space_group": "P4/mcc", "property": "orbital make-up of the electronic states", "method": {"name": "r²SCAN, with Löwdin's projections of the states", "program": "our DFT code", "known_error": "In our tests on 61 crystals, our DFT code and VASP agreed within 0.05 eV on a centre and 1 point on a share nine times in ten, but another choice of orbitals often changes a share by 10 to 60% of itself, and typically moves a centre by 0.1 eV, or by 0.3 for an early metal's d and 0.7 for a metal's p."}, "notes": ["Our DFT code projects the states on free atoms' orbitals, made orthogonal by Löwdin's method, and our own script averages over energy, so counts and shares are approximate.", "A shell's centre is the mean energy of the middle 80% of its filled states, over all its element's atoms, and its marks are the means around their 10% and 90% points. Its count includes its share of the bonds, so a formally empty shell has one too.", "Energies are from the Fermi level, and states are counted down to −17 eV. A shell may have gaps between its marks, so its centre is a mean and needn't be a level. Weight in a distant band can pull a mark far out, and the centre too.", "Densities of states are of both spins, and are converged to about 5%, except beside narrow peaks and in dips. Those at the Fermi level are averaged over about 0.1 eV, so beside a steep edge they take in its tail.", "The rest of the states lies in shells that aren't named, such as most elements' outer s, or in no orbital, as between the atoms. Most metals' empty p shells aren't projected on, so their neighbours' counts and shares take in part of that weight.", "These states are calculated without spin–orbit coupling, which would split Se 4p and Ta 5d."], "structure": {"cell": {"a": 5.968, "c": 6.433}, "sites": [["Ta", "2a", 0, 0, 0.25], ["Se", "8m", 0.1338, 0.3333, 0]], "relaxed_in": "r²SCAN", "starting_structure": "a calculated one, made by putting other elements into a structure from the Materials Project or the Crystallography Open Database and relaxing it with the learned potential PET-OMat"}, "values": {"filled_shells": {"Ta 5d": {"electrons_per_atom": 3.9, "centre_eV": null, "lower_mark_eV": null, "upper_mark_eV": -1.1}, "Se 4p": {"electrons_per_atom": 4.2, "centre_eV": -3.86, "lower_mark_eV": -6.8, "upper_mark_eV": -1.6}}, "states_at_the_fermi_level_per_eV_per_atom": 0.24, "mean_states_per_eV_per_atom_in_ranges_from_the_fermi_level": {"−1.5 to 0 eV": 0.24, "−0.3 to 0 eV": 0.21, "0 to 0.3 eV": 0.29, "0 to 1.5 eV": 0.38}, "shares_at_the_fermi_level_percent": {"Se 4p": 57, "Ta 5d": 36, "the rest": 7}, "states_at_the_fermi_level_per_eV_per_atom_of_its_element": {"Ta 5d": 0.43, "Se 4p": 0.17}}, "ground_state": {"method": "r²SCAN", "program": "our DFT code", "energy_above_hull_meV_per_atom": 46, "magnetic_order": "none"}, "notes_on_the_results": {"notes": ["Part of Ta 5d lies far down, among the s bands, which pull its lower mark down to −10.1 eV, and can pull its centre too, which comes out at −3.71 eV, so neither is given as a value.", "Within 1.5 eV of the Fermi level the density of states, per eV and atom and averaged over about 0.1 eV, is highest (0.56) at +1.00 eV. Within 1.5 eV of the Fermi level it is lowest (0.20) at −0.65 eV."]}, "run_times": {"this_property": ["Our DFT code, r²SCAN single point with density of states (10 atoms, 6×6×6 k-mesh, 1,210-point k-mesh for the density of states): 13 s on 16 vCPUs (AMD EPYC)."]}}